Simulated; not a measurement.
{"formula": "CaY2Mg", "space_group": "P4/mmm", "property": "orbital make-up of the electronic states", "method": {"name": "r²SCAN, with Löwdin's projections of the states", "program": "our DFT code", "known_error": "In our tests on 61 crystals, our DFT code and VASP agreed within 0.05 eV on a centre and 1 point on a share nine times in ten, but another choice of orbitals often changes a share by 10 to 60% of itself, and typically moves a centre by 0.1 eV, or by 0.3 for an early metal's d and 0.7 for a metal's p."}, "notes": ["Our DFT code projects the states on free atoms' orbitals, made orthogonal by Löwdin's method, and our own script averages over energy, so counts and shares are approximate.", "A shell's centre is the mean energy of the middle 80% of its filled states, over all its element's atoms, and its marks are the means around their 10% and 90% points. Its count includes its share of the bonds, so a formally empty shell has one too.", "Energies are from the Fermi level, and states are counted down to −17 eV. A shell may have gaps between its marks, so its centre is a mean and needn't be a level. Weight in a distant band can pull a mark far out, and the centre too.", "Densities of states are of both spins, and are converged to about 5%, except beside narrow peaks and in dips. Those at the Fermi level are averaged over about 0.1 eV, so beside a steep edge they take in its tail.", "The rest of the states lies in shells that aren't named, such as most elements' outer s, or in no orbital, as between the atoms. Most metals' empty p shells aren't projected on, so their neighbours' counts and shares take in part of that weight.", "The empty d shell of Ca is projected on for the shares, and not for the counts.", "The d shells of Ca and Y are wide enough to take in part of the neighbours' states, so their weight in the filled states and at the Fermi level can be too high."], "values": {"filled_shells": {"Y 4d": {"electrons_per_atom": 2.3, "centre_eV": -0.84, "lower_mark_eV": -2.3, "upper_mark_eV": -0.1}}, "states_at_the_fermi_level_per_eV_per_atom": 0.83, "mean_states_per_eV_per_atom_in_ranges_from_the_fermi_level": {"−1.5 to 0 eV": 0.96, "−0.3 to 0 eV": 1.37, "0 to 0.3 eV": 0.69, "0 to 1.5 eV": 1.17}, "shares_at_the_fermi_level_percent": {"Y 4d": 63, "Ca 3d": 14, "the rest": 23}, "states_at_the_fermi_level_per_eV_per_atom_of_its_element": {"Ca 3d": 0.45, "Y 4d": 1.05}}, "structure": {"cell": {"a": 3.79, "c": 9.121}, "sites": [["Ca", "1a", 0, 0, 0], ["Y", "2h", 0.5, 0.5, 0.2995], ["Mg", "1b", 0, 0, 0.5]], "relaxed_in": "r²SCAN", "starting_structure": "a calculated one from the Alexandria database"}, "ground_state": {"method": "r²SCAN", "program": "our DFT code", "energy_above_hull_meV_per_atom": 75, "magnetic_order": "none"}, "notes_on_the_results": {"notes": ["Within 1.5 eV of the Fermi level the density of states, per eV and atom and averaged over about 0.1 eV, is highest (1.77) at +0.90 eV. Within 1.5 eV of the Fermi level it is lowest (0.59) at +0.10 eV."]}, "run_times": {"this_property": ["Our DFT code, r²SCAN single point with density of states, 2 runs (4 atoms, 324 k-points, 2,312-point k-mesh for the density of states): 31 to 34 s each on 4 vCPUs (Intel Xeon).", "Of these, the runs added for the analysis of the shells (methods run: r²SCAN) used 2.1 vCPU-minutes.", "Of these, the runs added for the analysis of the Fermi level (methods run: r²SCAN) used 2.3 vCPU-minutes.", "A calculation may also rest on runs that weren't added for it."]}}